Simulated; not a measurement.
{"formula": "NiSi", "space_group": "Pmmn", "property": "dilute substitutional solute", "of": {"solute": "Ga"}, "method": {"name": "r²SCAN supercell, relaxed in a fixed cell and corrected for its strain", "program": "dft", "known_error": "In pure non-magnetic metals, plain r²SCAN missed 22 measured heats of solution by 0.13 eV on average and up to 0.5, 32 changes of volume by 0.6 Å³ and up to 3.8, with transition metals' the worst, and 18 bindings with a vacancy by 0.07 eV and up to 0.2, and all three heats at saturation were 0.3 to 0.7 eV too high; no compound was checked."}, "notes": ["One atom of Ga took the place of one of Si or Ni in a supercell of 64 atoms that repeats every 9.3 Å, and the atoms were relaxed in the fixed cell. Each of two unlike sites was calculated.", "The remaining notes are on the crystal's structure and ground state.", "The measured crystal that matches it was made under high pressure, and may be only metastable at normal pressure.", "A real form can lie above another if it is made at high pressure or temperature. DFT can also misrank two forms, as r²SCAN puts rutile above anatase, and hcp Co above bcc."], "values": {"replaces": "Si", "heat_of_solution_from_its_element_eV": -0.09, "chemical_potential_of_the_replaced_atom_for_that_heat_from_its_element_eV": -0.16, "heat_of_solution_at_saturation_eV": 0.24, "change_of_volume_Å3_per_solute_atom": 2.2}, "structure": {"origin_choice": 2, "cell": {"a": 2.963, "b": 3.272, "c": 4.669}, "sites": [["Ni", "2a", 0.25, 0.25, 0.1569], ["Si", "2a", 0.25, 0.25, 0.6566]], "relaxed_in": "r²SCAN", "starting_structure": "a measured one from the Crystallography Open Database"}, "ground_state": {"method": "r²SCAN", "program": "dft", "energy_above_hull_meV_per_atom": 61, "magnetic_order": "none"}, "notes_on_the_results": {"notes": ["Its heat of solution on Si is −0.09 eV, counted from α-Ga (space group Cmce), so dissolving it gives off heat. By these energies the host lies above a mixture of other phases, and so can't grow in equilibrium. The conditions that those would set stand in for its growth, with a chemical potential, counted from the element at 0 K, of −0.16 eV for Si. The heat would be 2.39 eV on Ni. At saturation the heat on Si is 0.24 eV, with chemical potentials, counted from the elements at 0 K, of −0.33 eV for Ga and −0.16 eV for Si, in equilibrium with solid NiSi₂ from the Materials Project and solid Ni₂GaSi₃ from our own calculations. That heat depends on how stable solid Ni₂GaSi₃ really is, for which only a predicted structure was used. The higher the heat at saturation, the less dissolves. The host lies 33 meV per atom above its competing phases of other formulas, and is taken as level with them for the chemical potentials, which is a convention: setting them by the host and some of those phases could move a heat by many times that much.", "With the Ga on Si, relaxing moves the nearest atoms: 6 Ni by 0.07 Å outwards on average; 4 Si by under 0.01 Å. The Ga ends 0.02 Å off the site, and as nearest neighbours has 6 Ni at 2.36 to 2.44 Å and 4 Si at 2.66 Å. By the cell's stress and the host's bulk modulus, each atom of Ga would swell the crystal by 2.2 Å³, or 19% of a mean atom's volume. This state has no moments, and no run started with one on the solute.", "On Ni the Ga would change the volume by +7.5 Å³, and has 6 Si at 2.40 to 2.58 Å and 4 Ni at 2.55 Å.", "No site between the atoms was calculated. Each cell was relaxed again after the Ga had been pushed 0.3 Å off its place, so that no symmetry could hold it. That gained no more than 0.02 eV. A lower form may still have been missed. Zero-point motion and the entropy of vibrations are left out.", "The remaining notes are on the crystal's structure and ground state.", "The crystal lies 61 meV per atom above another structure of this formula, a measured one (COD 2300558) in space group Pnma."]}, "run_times": {"this_property": ["Choice of a supercell: 4 s on 16 vCPUs (AMD EPYC).", "r²SCAN single point, 6 runs: from 23 s (4 atoms, 3,456 k-points) to 6.9 min (64 atoms, 3×3×3 k-mesh, spin-polarised) on 4 vCPUs, summing to 18 min.", "r²SCAN single point (64 atoms, 6×6×6 k-mesh): 2.0 min on 16 vCPUs (AMD EPYC).", "r²SCAN relaxation in a fixed cell, 4 runs (64 atoms, 3×3×3 k-mesh): from 1.8 min (4 steps) to 4.4 min (6 steps) on 4 vCPUs (Intel Xeon), summing to 12 min.", "r²SCAN relaxation in a fixed cell (64 atoms, 3×3×3 k-mesh, 5 steps): 68 s on 16 vCPUs (AMD EPYC).", "r²SCAN relaxation in a fixed cell (64 atoms, 3×3×3 k-mesh, 5 steps): 6 s on one H100 GPU.", "Together these used 2.8 vCPU-hours and 6 s of an H100.", "Its runs, timed or not, include those on the perfect crystal, but not any shared ones behind its elements' energies and its competing phases."]}}